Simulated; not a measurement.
{"formula": "C18H14Cl2CoN2", "space_group": "P2/c", "property": "Bader charges", "method": {"name": "r²SCAN+rVV10, with Bader's analysis of the density", "program": "our DFT code", "known_error": "In our tests on over 100 crystals, our DFT code's and VASP's mean charges of an element differed by 0.01 e in the median, and by about 0.3 e at most, in perchlorates, where our DFT code's match a calculation with all the electrons."}, "notes": ["Sites are numbered by element in the order of the structure's list, and are given only where an element's atoms differ by 0.05 e or more.", "A Bader charge is not an oxidation state: in a salt it's usually smaller, and in an alloy it also counts how the atoms share the space.", "Our own script averages the atoms' charges, and gives any maximum of the density on a bond between two like atoms of a non-metal or metalloid to those atoms.", "The remaining notes are on the crystal's structure and ground state.", "Without a U, the gap in r²SCAN+rVV10 of a compound with moments on an open d shell can be several times too narrow.", "r²SCAN+rVV10 can choose the wrong magnetic order, or give one to a crystal that really has none."], "structure": {"cell": {"a": 7.439, "b": 7.004, "c": 16.288, "beta": 117.58}, "sites": [["N", "4g", 0.1415, 0.0179, 0.3629], ["H", "4g", 0.0654, 0.359, 0.4078], ["H", "4g", 0.1581, 0.4682, 0.5671], ["H", "4g", 0.165, 0.1972, 0.7823], ["H", "4g", 0.3274, 0.2541, 0.6997], ["H", "4g", 0.3419, 0.4226, 0.9086], ["H", "4g", 0.4139, 0.0805, 0.1753], ["H", "4g", 0.4268, 0.3235, 0.0723], ["Co", "2e", 0, 0.1884, 0.25], ["C", "4g", 0.1417, 0.2642, 0.4665], ["C", "4g", 0.1893, 0.0775, 0.4511], ["C", "4g", 0.1921, 0.3239, 0.5549], ["C", "4g", 0.2, 0.1554, 0.8522], ["C", "4g", 0.2897, 0.2008, 0.6312], ["C", "4g", 0.2918, 0.0464, 0.0284], ["C", "4g", 0.302, 0.2843, 0.9249], ["C", "4g", 0.3387, 0.0184, 0.6182], ["C", "4g", 0.3468, 0.2303, 0.0131], ["Cl", "4g", 0.2517, 0.3688, 0.254]], "relaxed_in": "r²SCAN+rVV10", "starting_structure": "a measured one from the Crystallography Open Database"}, "values": {"mean_charges_e": {"N": -1.34, "H": 0.08, "Co": 1.2, "C": 0.09, "Cl": -0.68}, "charges_of_unlike_sites_e": {"C1": -0.04, "C2": 0.45, "C3": -0.03, "C4": 0.55, "C5": -0.03, "C6": 0.0, "C7": -0.01, "C8": -0.03, "C9": -0.04}, "mean_basin_volumes_Å3": {"N": 13.2, "H": 5.8, "Co": 11.9, "C": 10.5, "Cl": 33.3}}, "ground_state": {"method": "r²SCAN+rVV10", "program": "our DFT code", "energy_above_hull_meV_per_atom": 187, "magnetic_order": "antiferromagnetic"}, "notes_on_the_results": {"notes": ["The remaining notes are on the crystal's structure and ground state.", "Its volume ends 6% smaller than in the measured structure from which it began. The calculation leaves out thermal and zero-point expansion.", "The spins lie 7.0 Å or more apart and hardly couple, so they would be paramagnetic at all but the lowest temperatures."]}, "run_times": {"this_property": ["Our DFT code, r²SCAN+rVV10 single point with Bader charges (148 atoms, 32 k-points, spin-polarised): 9.2 min on 16 vCPUs (Intel Xeon)."]}}